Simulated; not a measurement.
{"formula": "C10H17N7O2", "space_group": "P-1", "property": "orbital make-up of the electronic states", "method": {"name": "r²SCAN+rVV10, with Löwdin's projections of the states", "program": "our DFT code", "known_error": "In our tests on 61 crystals, our DFT code and VASP agreed within 0.05 eV on a centre and 1 point on a share nine times in ten, but another choice of orbitals often changes a share by 10 to 60% of itself, and typically moves a centre by 0.1 eV, or by 0.3 for an early metal's d and 0.7 for a metal's p."}, "notes": ["Our DFT code projects the states on free atoms' orbitals, made orthogonal by Löwdin's method, and our own script averages over energy, so counts and shares are approximate.", "A shell's centre is the mean energy of the middle 80% of its filled states, over all its element's atoms, and its marks are the means around their 10% and 90% points. Its count includes its share of the bonds, so a formally empty shell has one too.", "What a shell has below the lowest energy that is counted, as in the 2s bands of N, O and F, is left out, so its count can be short.", "Energies are from the valence-band top, and states are counted down to −12 eV. A shell may have gaps between its marks, so its centre is a mean and needn't be a level. Weight in a distant band can pull a mark far out, and the centre too.", "The shares of the highest filled and the lowest empty state are means over any states that are degenerate with them. Those within 0.3 eV can differ, since a flatter band nearby can outweigh that state.", "The rest of the states lies in shells that aren't named, such as most elements' outer s, or in no orbital, as between the atoms.", "The remaining notes are on the crystal's structure and ground state.", "In a crystal of molecules, the gap in r²SCAN+rVV10 was typically 35 to 45% narrower than by G₀W₀ in our tests."], "values": {"filled_shells": {"C 2p": {"electrons_per_atom": 2.7, "centre_eV": -6.1, "lower_mark_eV": -9.3, "upper_mark_eV": -2.9}, "H 1s": {"electrons_per_atom": 0.7, "centre_eV": -5.99, "lower_mark_eV": -9.4, "upper_mark_eV": -3.4}, "O 2p": {"electrons_per_atom": 4.4, "centre_eV": -3.91, "lower_mark_eV": -8.8, "upper_mark_eV": -1.6}, "N 2p": {"electrons_per_atom": 3.0, "centre_eV": -4.99, "lower_mark_eV": -9.2, "upper_mark_eV": -0.8}}, "shares_within_0.3_eV_of_the_valence_band_top_percent": {"N 2p": 77, "C 2p": 13, "H 1s": 7, "O 2p": 1, "the rest": 2}, "shares_within_0.3_eV_of_the_conduction_band_bottom_percent": {"O 2p": 38, "N 2p": 37, "C 2p": 20, "H 1s": 2, "the rest": 3}, "shares_of_the_highest_filled_state_percent": {"N 2p": 78, "C 2p": 13, "H 1s": 7, "the rest": 2}, "shares_of_the_lowest_empty_state_percent": {"O 2p": 39, "N 2p": 37, "C 2p": 19, "H 1s": 2, "the rest": 3}}, "structure": {"cell": {"a": 7.377, "b": 9.11, "c": 9.882, "alpha": 80.17, "beta": 72.57, "gamma": 84.14}, "sites": [["C", "2i", 0.0095, 0.183, 0.342], ["C", "2i", 0.1111, 0.8559, 0.1498], ["C", "2i", 0.0922, 0.4421, 0.2343], ["C", "2i", 0.1504, 0.3333, 0.4598], ["C", "2i", 0.1897, 0.2421, 0.6828], ["C", "2i", 0.3254, 0.2598, 0.859], ["C", "2i", 0.355, 0.2887, 0.7067], ["C", "2i", 0.3693, 0.6602, 0.869], ["C", "2i", 0.4389, 0.1901, 0.0504], ["C", "2i", 0.4659, 0.9088, 0.7364], ["H", "2i", -0.031, 0.8288, 0.7698], ["H", "2i", -0.0555, 0.482, 0.2427], ["H", "2i", 0.1261, 0.8961, 0.2431], ["H", "2i", 0.1717, 0.5316, 0.2452], ["H", "2i", 0.0729, 0.0862, 0.3959], ["H", "2i", 0.1434, 0.8082, 0.6034], ["H", "2i", 0.1321, 0.9446, 0.0581], ["H", "2i", 0.2163, 0.7638, 0.1261], ["H", "2i", 0.2062, 0.4412, 0.4545], ["H", "2i", 0.1558, 0.4071, 0.1291], ["H", "2i", 0.2168, 0.6904, 0.8905], ["H", "2i", 0.4185, 0.6116, 0.7699], ["H", "2i", 0.362, 0.0877, 0.0768], ["H", "2i", 0.3189, 0.9521, 0.7475], ["H", "2i", 0.5207, 0.865, 0.6348], ["H", "2i", 0.4491, 0, 0.2636], ["H", "2i", 0.3938, 0.5794, 0.9569], ["O", "2i", 0.3338, 0.6584, 0.3605], ["O", "2i", 0.4701, 0.6613, 0.5266], ["N", "2i", 0.0794, 0.1927, 0.8153], ["N", "2i", 0.0979, 0.3168, 0.3458], ["N", "2i", 0.1306, 0.2277, 0.5694], ["N", "2i", 0.1548, 0.2054, 0.9233], ["N", "2i", 0.4455, 0.2834, 0.9337], ["N", "2i", 0.4728, 0.7919, 0.8545], ["N", "2i", 0.476, 0.6744, 0.3978]], "relaxed_in": "r²SCAN+rVV10", "starting_structure": "a measured one from the Crystallography Open Database"}, "ground_state": {"method": "r²SCAN+rVV10", "program": "our DFT code", "energy_above_hull_meV_per_atom": 291, "magnetic_order": "none"}, "notes_on_the_results": {"notes": ["The remaining notes are on the crystal's structure and ground state.", "Its volume ends 9% smaller than in the measured structure from which it began. The calculation leaves out thermal and zero-point expansion."]}, "run_times": {"this_property": ["Our DFT code, r²SCAN+rVV10 single point with density of states (72 atoms, 36 k-points, 336-point k-mesh for the density of states): 2.9 min on 16 vCPUs (AMD EPYC)."]}}